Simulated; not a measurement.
{"formula": "Li3Y2AcS6", "space_group": "C2/m", "property": "spin–orbit splittings at the band edges", "method": {"name": "r²SCAN with spin–orbit coupling", "program": "dft", "known_error": "In our tests on 11 semiconductors with no atom heavier than tellurium, r²SCAN's split-off energies were typically 5% under the measured ones (in Carrier and Wei, arXiv:cond-mat/0403409), while its gaps are usually too narrow, and its spin splittings have had only one test against measurement (Sakano et al., arXiv:1205.3005)."}, "notes": ["The bands, and so the gap, were made self-consistent with spin–orbit coupling, with no atom moved.", "The crystal has an inversion, which with time reversal keeps every level twofold, so no band's spins are split.", "Coordinates of k are in the reciprocal axes of the conventional cell.", "The remaining notes are on the crystal's structure and ground state.", "The gap in r²SCAN is typically 20 to 30% too narrow, by our tests."], "values": {"r²SCAN_gap_without_the_coupling_eV": 2.54, "r²SCAN_gap_with_the_coupling_eV": 2.54, "valence_top_at": "Γ", "conduction_bottom_at": "zone-boundary point k = (0, 1, 0)", "valence_spin_splitting_meV": 0, "valence_spin_splitting_coefficient_α_eV_Å": 0, "conduction_spin_splitting_meV": 0, "conduction_spin_splitting_coefficient_α_eV_Å": 0}, "structure": {"cell": {"a": 6.991, "b": 12.24, "c": 6.593, "beta": 109.28}, "sites": [["Li", "2a", 0, 0, 0], ["Li", "4g", 0, 0.3132, 0], ["Y", "4h", 0, 0.1655, 0.5], ["Ac", "2d", 0, 0.5, 0.5], ["S", "4i", 0.2226, 0, 0.7529], ["S", "8j", 0.2452, 0.1775, 0.2496]], "relaxed_in": "r²SCAN", "starting_structure": "a calculated one from the Alexandria database"}, "ground_state": {"method": "r²SCAN", "program": "dft", "energy_above_hull_meV_per_atom": 53, "magnetic_order": "none"}, "notes_on_the_results": {"notes": ["Without the coupling, neither edge is a threefold level that lies clear of the other bands, so no split-off energy is given."]}, "run_times": {"this_property": ["r²SCAN+SOC single point with band energies (12 atoms, 36 k-points, with a search for the band edges over many further k-points): 3.0 min on 16 vCPUs (Intel Xeon)."]}}